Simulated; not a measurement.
{"material": "amorphous Hf₆₀La₂₁Si₁₀Zr₉ oxide", "family": "amorphous high-κ oxides", "design": {"base": "Hf", "second": "Zr", "second_percent": 9, "third": "Si", "third_percent": 10, "fourth": "La", "fourth_percent": 21, "nitrogen": 0}, "nominal_atomic_percent": {"Hf": 20.73, "La": 7.25, "O": 65.46, "Si": 3.45, "Zr": 3.11}, "method": "One cell of this glass, which learned potentials quenched from the melt and DFT then relaxed. One cell's values scatter about the glass's. Springs kept the hot anions from pairing. So fast a quench leaves more disorder than a real glass has, and the composition may really crystallise or unmix. VASP then calculated the cells in r²SCAN+rVV10 at one k-point, without spin. A cell counts as relaxed if no force is over 0.15 eV/Å. A learned potential proposes how the ions follow a strain or a field, and directions in which it slides are pinned. That can leave one cell's modulus a fifth too high. The moduli are Voigt's averages, an upper bound. Neighbours are counted within 1.32 times the cation's usual distance to its three nearest anions, and their means are over the cations. The mean bond length averages each kind of bond's median. The formation energy is from the elements' crystals and molecules, whose runs had their own cutoff and k-meshes, with no correction. The electrons' responses are plain r²SCAN's. The spectrum is of independent electrons on a finer mesh, with the empty bands raised by HSE06's shift. Tauc's line is fitted where α is 30,000 to 200,000 per cm, and no gap is given where it ends well below the cells' lowest transitions. The index is at 633 nm, from ε∞ in a finite field, with that spectrum's dispersion.", "check_against_measurements": {"summary": "Against measurements on dense films and bulk glasses of oxides and oxynitrides, this method's mean error, and its root-mean-square error in a change, were: density 1% low and 5% (45 cases); Young's modulus 18% low and 21% (29 cases); index 1% high and 3% (34 cases); dielectric constant κ 3% low and 37% (76 cases); Tauc gap 13% low and 23% (31 cases, and 1 with no value). Over amorphous materials of all sorts, they were 1% high and 2% for 50 bond lengths, and 1% high and 13% for 53 coordination numbers. No formation energy or thermal conductivity was compared.", "properties": {"density": {"bar": "met", "least_change_taken_as_resolved": "12%"}, "Young's modulus": {"bar": "missed, with an error in a change of 21% (23% among films), against a bar of 11% and 64% for predicting no change", "least_change_taken_as_resolved": "26%"}, "refractive index": {"bar": "missed, with an error in a change of 4.1% among films, against a bar of 3.5% and 19% for predicting no change", "least_change_taken_as_resolved": "7%"}, "dielectric constant κ": {"bar": "missed, with an error in a change of 37% (45% among films), against a bar of 15% and 90% for predicting no change", "least_change_taken_as_resolved": "57%"}, "Tauc gap": {"bar": "missed, with an error in a change of 23%, against a bar of 9% and 39% for predicting no change", "least_change_taken_as_resolved": "26%"}, "mean bond length": {"bar": "missed, with an error in a change of 2.7% among films, against a bar of 2% and 22% for predicting no change", "least_change_taken_as_resolved": "4%"}, "mean coordination number": {"bar": "missed, with an error in a change of 13% (15% among films), against a bar of 10% and 69% for predicting no change", "least_change_taken_as_resolved": "17%"}}}, "atoms_in_the_cell": {"Hf": 21, "La": 8, "O": 66, "Si": 3, "Zr": 3}, "density_g_per_cm3": 7.966, "youngs_modulus_gpa": 138.904, "mean_coordination": 6.571, "mean_bond_length_angstrom": 2.214, "formation_energy_ev_per_atom": -3.696, "bulk_modulus_gpa": 108.591, "shear_modulus_gpa": 53.972, "failures": [], "structure_from_the_learned_potential": {"cubic_cell_side_angstrom": 10.976, "positions_angstrom": {"Hf": [[3.748, 8.106, 9.748], [9.043, 1.971, 6.207], [10.269, 7.231, 2.969], [7.523, 10.179, 5.316], [6.598, 2.402, 8.1], [7.95, 1.968, 0.076], [3.966, 9.267, 4.338], [4.635, 1.016, 6.111], [6.486, 9.982, 8.728], [1.711, 9.419, 1.004], [8.84, 7.436, 6.186], [0.343, 6.528, 8.428], [2.742, 0.906, 3.337], [8.542, 7.487, 0.032], [10.739, 2.414, 8.978], [1.899, 2.613, 0.8], [8.596, 4.872, 8.274], [10.139, 1.712, 3.249], [5.636, 6.911, 6.901], [5.009, 3.244, 1.503], [6.153, 5.462, 10.581]], "La": [[3.249, 0.644, 9.511], [5.919, 9.698, 1.435], [10.328, 4.673, 0.719], [0.146, 4.786, 5.093], [10.176, 9.974, 8.66], [2.698, 6.08, 2.083], [3.357, 4.486, 9.223], [6.766, 6.458, 3.363]], "O": [[0.783, 7.788, 1.648], [9.345, 0.464, 4.902], [10.377, 8.037, 7.472], [9.631, 3.097, 4.58], [0.896, 0.71, 8.532], [0.124, 2.697, 6.785], [10.797, 9.927, 0.151], [9.883, 5.688, 6.941], [10.31, 7.158, 10.063], [7.841, 9.021, 9.934], [2.239, 6.749, 9.202], [8.333, 2.124, 2.345], [0.355, 2.808, 2.147], [3.879, 2.497, 10.9], [3.646, 7.61, 5.617], [7.115, 10.959, 3.384], [6.882, 7.956, 5.492], [2.974, 10.833, 5.403], [0.495, 7.892, 4.458], [6.141, 1.345, 1.331], [5.44, 10.19, 5.407], [1.707, 4.667, 0.586], [5.898, 5.526, 5.305], [3.374, 8.084, 0.78], [3.456, 2.222, 4.832], [5.724, 3.92, 9.054], [2.248, 9.513, 9.926], [5.011, 6.488, 9.258], [5.932, 2.551, 3.543], [2.071, 9.736, 3.209], [9.006, 8.691, 1.722], [5.345, 2.909, 6.46], [0.883, 1.062, 4.346], [5.009, 9.781, 10.25], [0.34, 5.526, 2.88], [8.946, 6.189, 1.702], [10.407, 10.694, 2.581], [8.118, 5.705, 10.07], [10.024, 2.243, 10.879], [10.604, 4.579, 9.07], [5.26, 0.61, 8.015], [6.57, 7.125, 0.753], [7.933, 3.536, 6.909], [5.108, 8.634, 7.948], [7.483, 6.474, 7.549], [9.078, 6.312, 4.493], [9.151, 8.954, 4.727], [0.449, 10.284, 6.435], [7.024, 0.925, 9.595], [2.846, 5.204, 4.655], [1.483, 6.112, 6.669], [8.423, 0.046, 0.726], [1.628, 2.737, 9.755], [3.092, 1.638, 7.416], [4.975, 4.845, 2.908], [6.842, 3.756, 0.669], [7.166, 1.068, 6.242], [4.385, 4.985, 0.464], [9.389, 1.14, 8.005], [7.956, 9.584, 7.272], [4.376, 10.809, 2.953], [5.137, 8.185, 3.123], [2.094, 0.557, 1.194], [8.267, 3.129, 9.329], [3.176, 2.74, 2.388], [3.997, 5.5, 7.0]], "Si": [[9.633, 10.142, 1.258], [2.929, 6.186, 5.974], [6.889, 1.468, 2.81]], "Zr": [[4.698, 3.967, 4.786], [0.119, 9.842, 4.557], [1.428, 1.078, 6.499]]}}, "structure_relaxed_by_dft": {"cubic_cell_side_angstrom": 10.936, "positions_angstrom": {"Hf": [[3.734, 8.096, 9.679], [9.01, 1.924, 6.177], [10.194, 7.252, 2.991], [7.495, 10.097, 5.272], [6.593, 2.384, 8.075], [7.922, 1.974, 0.087], [3.938, 9.229, 4.341], [4.648, 1.025, 6.077], [6.476, 9.961, 8.684], [1.704, 9.399, 0.99], [8.826, 7.401, 6.172], [0.347, 6.489, 8.406], [2.733, 0.913, 3.32], [8.498, 7.473, 0.033], [10.685, 2.417, 8.949], [1.855, 2.618, 0.797], [8.555, 4.857, 8.248], [10.095, 1.686, 3.231], [5.608, 6.872, 6.892], [4.977, 3.232, 1.497], [6.115, 5.453, 10.533]], "La": [[3.232, 0.658, 9.476], [5.867, 9.611, 1.417], [10.263, 4.678, 0.735], [0.124, 4.761, 5.038], [10.179, 9.922, 8.63], [2.678, 6.083, 2.084], [3.318, 4.457, 9.182], [6.748, 6.409, 3.346]], "O": [[0.758, 7.806, 1.677], [9.329, 0.415, 4.875], [10.38, 8.001, 7.423], [9.574, 3.06, 4.564], [0.897, 0.722, 8.498], [0.108, 2.693, 6.768], [10.753, 9.895, 0.128], [9.843, 5.668, 6.923], [10.267, 7.149, 10.03], [7.807, 9.015, 9.908], [2.241, 6.715, 9.168], [8.287, 2.118, 2.344], [0.353, 2.83, 2.188], [3.849, 2.497, 10.856], [3.609, 7.592, 5.643], [7.093, 10.883, 3.352], [6.871, 7.933, 5.464], [2.975, 10.806, 5.398], [0.526, 7.82, 4.484], [6.1, 1.344, 1.318], [5.425, 10.141, 5.382], [1.683, 4.662, 0.565], [5.917, 5.506, 5.299], [3.376, 8.095, 0.769], [3.431, 2.23, 4.818], [5.745, 3.93, 9.009], [2.217, 9.47, 9.849], [4.992, 6.462, 9.17], [5.891, 2.512, 3.56], [2.065, 9.695, 3.22], [8.952, 8.675, 1.717], [5.363, 2.9, 6.43], [0.887, 1.062, 4.331], [4.985, 9.767, 10.194], [0.317, 5.537, 2.853], [8.875, 6.199, 1.72], [10.399, 10.643, 2.563], [8.089, 5.683, 10.051], [10.027, 2.243, 10.877], [10.565, 4.568, 9.05], [5.248, 0.61, 7.98], [6.517, 7.136, 0.731], [7.932, 3.5, 6.896], [5.086, 8.618, 7.911], [7.462, 6.464, 7.534], [9.047, 6.253, 4.485], [9.148, 8.867, 4.636], [0.481, 10.244, 6.417], [7.002, 0.918, 9.568], [2.813, 5.214, 4.598], [1.479, 6.007, 6.681], [8.396, 0.07, 0.729], [1.628, 2.734, 9.704], [3.104, 1.694, 7.391], [4.965, 4.817, 2.909], [6.812, 3.76, 0.671], [7.136, 1.032, 6.201], [4.36, 4.974, 0.461], [9.331, 1.129, 7.999], [7.96, 9.527, 7.23], [4.36, 10.765, 2.943], [5.083, 8.114, 3.131], [2.071, 0.554, 1.186], [8.281, 3.113, 9.316], [3.146, 2.741, 2.372], [3.993, 5.419, 6.918]], "Si": [[9.599, 10.115, 1.247], [2.899, 6.154, 5.947], [6.844, 1.441, 2.8]], "Zr": [[4.677, 3.974, 4.8], [0.159, 9.789, 4.548], [1.448, 1.097, 6.475]]}}, "run_times": ["melt and quench on the learned potential PET-MAD-S 1.6 (with VASP's single points, to correct its pressure), 6 runs (96 to 101 atoms): 5,846 to 8,310 s each on 4 vCPUs (AMD EPYC).", "r²SCAN+rVV10 relaxation in VASP, 6 runs (96 to 101 atoms): 812 to 3,730 s each on 16 vCPUs (AMD EPYC).", "r²SCAN response to a field in VASP, 4 runs (96 to 101 atoms): 1,242 to 3,422 s each on 16 vCPUs (AMD EPYC, Intel Xeon).", "r²SCAN+rVV10 force constants in VASP, 4 runs (96 to 101 atoms): 500 to 1,126 s each on 16 vCPUs (AMD EPYC).", "r²SCAN+rVV10 elastic constants in VASP, 5 runs (96 to 101 atoms): 1,010 to 1,943 s each on 16 vCPUs (AMD EPYC, Intel Xeon).", "HSE06 levels in VASP, 4 runs (96 to 101 atoms): 206 to 442 s each on 16 vCPUs (AMD EPYC).", "r²SCAN optical spectrum in VASP, 4 runs (96 to 101 atoms): 797 to 1,263 s each on 16 vCPUs (AMD EPYC, Intel Xeon).", "r²SCAN+rVV10 elastic constants in VASP, with no result: 1,306 s on 16 vCPUs (AMD EPYC)."]}